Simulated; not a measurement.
{"formula": "Ba2Ge5Si3O18", "space_group": "P-6", "property": "surface energy and band edges", "of": {"face": "(1 0 -1 1)", "terminations": ["O, with O at 0.16 Å and O at 0.38 Å beneath it as cut", "BaO2, with O at 0.23 Å beneath it as cut"]}, "method": {"name": "r²SCAN on a slab", "program": "dft"}, "notes": ["The slab's two sides differ, so its energy and stress are their means, and any pair of numbers is in the order of the terminations.", "The slab is bare and stoichiometric. A learned potential (PET-OMat) chose its cut and starting positions, from which r²SCAN relaxed it, with its middle held.", "The remaining notes are on the crystal's structure and ground state.", "The gap in r²SCAN is typically 20 to 30% too narrow, by our tests."], "caution": "Some of these results are doubtful; see the notes after them.", "structure": {"cell": {"a": 6.692, "c": 9.763}, "sites": [["Ba", "2g", 0, 0, 0.2532], ["Ge", "2h", "1/3", "2/3", 0.2579], ["Ge", "3j", 0.4496, 0.0247, 0], ["Si", "3k", 0.457, 0.4153, 0.5], ["O", "3j", 0.3845, 0.2518, 0], ["O", "3k", 0.4105, 0.1481, 0.5], ["O", "6l", 0.0987, 0.6666, 0.3628], ["O", "6l", 0.1152, 0.4237, 0.1487]], "relaxed_in": "r²SCAN", "starting_structure": "a calculated one from the Materials Project", "slab": {"atoms": 84, "thickness_A": 15.0, "surface_cell": {"a": 6.69, "b": 11.84, "gamma": 73.6}}}, "values": {"mean_surface_energy_J_per_m2": null, "ionisation_energy_eV": null, "electron_affinity_eV": null}, "ground_state": {"method": "r²SCAN", "program": "dft", "energy_above_hull_meV_per_atom": 12, "magnetic_order": "none"}, "notes_on_the_results": {"notes": ["More than 3.5 Å below the face, neighbouring atoms move 0.5 Å against each other as the slab relaxes, so it may no longer be a piece of this crystal. So its figures are unreliable, and none is given as a value.", "The cut breaks 7.9 Ba–O (2.74 to 3.35 Å), 3.9 Ge–O (1.73 to 1.88 Å) and 2.6 Si–O (1.66 Å) bonds per nm², besides 3.9 Ba–O (3.41 Å) contacts, for the two new faces together."], "on_the_method": {"known_error": "None applies, since it gives no value."}}, "run_times": {"this_property": ["The learned potential PET-OMat, first guess at the structure, which DFT may not use (28 atoms): 12 s on 4 vCPUs (AMD EPYC).", "The learned potential PET-OMat, screening and relaxations of candidate slabs, 6 runs: from 2.2 min to 14 min (both of those: at most 128 atoms, 1 face) on 16 vCPUs, summing to 45 min.", "r²SCAN single point, 21 runs: from 32 s (56 atoms, 30 k-points) to 41 min (168 atoms, 45 k-points, cell with vacuum) on 16 vCPUs (Intel Xeon), summing to 3.3 h.", "r²SCAN single point, 3 runs (28 atoms): from 47 s (45 k-points) to 55 s (30 k-points) on 4 vCPUs (Intel Xeon), summing to 2.5 min.", "r²SCAN single point, 3 runs: from 39 s (28 atoms, 42 k-points) to 4.3 min (28 atoms, 105 k-points) on 4 vCPUs, summing to 5.6 min.", "r²SCAN single point, 3 runs: from 89 s (84 atoms, 15 k-points, cell with vacuum) to 2.3 min (28 atoms, 648 k-points) on 16 vCPUs (AMD EPYC), summing to 5.4 min.", "r²SCAN relaxation in a fixed cell (84 atoms, 6 k-points, cell with vacuum, 9 steps): 67 s on 16 vCPUs (AMD EPYC).", "r²SCAN single point with band energies, 2 runs (28 atoms, bands at 1 k-point): 18 s (18 k-points) and 20 s (3×3×3 k-mesh) on 4 vCPUs (Intel Xeon).", "HSE06 single point with band energies (28 atoms, 18 k-points, bands at 1 k-point): 44 s on 16 vCPUs (AMD EPYC).", "Together these used 67 vCPU-hours.", "These runs were for 8 cuts of its faces together."]}}